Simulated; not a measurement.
{"material": "amorphous SiO₂/largely crystalline HfO₂ with an oxide layer of 75% Ti and 25% Mo", "family": "dipole layers between amorphous silica and largely crystalline hafnia", "design": {"dopant": "Ti", "codopant": "Mo", "share": 25}, "added_cations_1e14_per_cm2": {"Mo": 1.81, "Ti": 5.44}, "method": "Learned potentials made this structure. NEP89 quenched the two films, and PET-MAD relaxed them, and then, with every mass set to 25 u, melted the middle of the stack at 5000 K, held it at 3200 K for 4.5 ps, cooled it to 1400 K in 9 ps and then to 100 K, and relaxed it. r²SCAN at 500 eV (PAW, Γ point, dipole correction) then relaxed it for up to 12 steps, towards 0.12 eV/Å. Atoms tagged 0 stayed where the potentials put them, and those tagged 2 moved as one body. The undoped stacks' and crystalline oxides' values were calculated beforehand in the DFT code, with the same PAW files. A threshold shift is the vacuum step of a blank, which is the same stack with a layer of HfO₂, less this stack's.", "check_against_measurements": "This method missed its check: for six elements, differences between mean shifts were 0.32 V off, where 0.25 was allowed and predicting no change gives 0.44. That supports a large change's direction, and not its size. The other quantities are unchecked. No measured shift was compared for Mo. Measured with Ti alone, in other stacks: about +0.25 V for 1 nm of its oxide (Maeng et al., Applied Physics Letters 96, 082905, 2010).", "limits": "There is no silicon channel, gate metal or fixed charge, and the layer was put at the interface by hand. The potentials have no explicit long-range electrostatics. PET-MAD's energies favour large dipoles more than r²SCAN's do, so it probably exaggerates differences between layers. The slab's free faces can set its gap. The melt's height is fixed by an assumed volume for each oxide, which the added thickness mostly repeats.", "note": "This is one small glass. Its step scatters from glass to glass by 0.6 to 1.2 V, depending on the layer, so only the mean of many is a prediction. A state's shares are as the DFT code divides it among the atoms, and another division would give other shares.", "zero_of_the_shifts": "The blank only adds HfO₂ to HfO₂, which should shift nothing, yet its vacuum step lies 0.26 ± 0.05 V from that of the stack with no layer, for an unknown cause. So the zero of these shifts is unsure by about that much, and those from the blank were mostly more negative than the measured ones. This layer's mean shift is negative from the blank and positive from the stack with no layer, so the calculation doesn't show which way it moves a threshold.", "threshold_shift_of_all_cells_V": {"mean": -0.128, "standard_error": 0.061, "cells": 125, "mean_from_the_stack_with_no_layer": 0.131}, "r2SCAN": {"vacuum_step_hafnia_less_silica_eV": -0.311, "slab_gap_eV": 2.613, "highest_filled_state_shares": {"O": 0.95, "Si": 0.0, "Hf": 0.05, "Ti": 0.0, "Mo": 0.0}, "lowest_empty_state_shares": {"O": 0.29, "Si": 0.01, "Hf": 0.02, "Ti": 0.49, "Mo": 0.2}, "threshold_shift_V": -1.518, "largest_force_left_eV_per_angstrom": 0.101, "dopants": {"Mo": {"effective_coordination_number": 3.86, "oxygen_bond_angstrom": 1.759, "share_of_its_oxygens_on_Si": 0.12, "share_of_its_oxygens_on_Hf": 0.5}, "Ti": {"effective_coordination_number": 4.32, "oxygen_bond_angstrom": 1.877, "share_of_its_oxygens_on_Si": 0.28, "share_of_its_oxygens_on_Hf": 0.6}}, "Si_O_Si_bridges": 43, "oxygens_on_one_Si": 10, "O_O_bonds": 0}, "structure_from_the_learned_potentials": {"cell_angstrom": [10.5, 10.5, 29.0], "elements": "O O Si O O Si O O O O Si Si O Si O O Si Si Si O Si O O O Si Si O O O O Si Si O O O O Si O O O O O Si O Si Si O Si O O O O Si O O O O O O O O Si O Si Si Si O O Si O O O O O Hf O O O O O O Hf Hf Hf Hf O Hf Hf O O O O O O O Hf O Hf O O O O O O Hf O Hf Hf O O Hf O Hf O O O O O Hf Hf Hf O O Hf O O O Hf O O O Hf Hf O O Hf O O O O Hf Hf O O O O O O O Ti O O Mo O O Ti O O O O Ti Ti O O O O Mo Ti O Ti", "tags": "10011100110111100111001010010100011010000001010000110001011001111111010121122121211112211111222221211221122211222122111111112222111221221211222211111111111111111111111111", "positions_angstrom": [[10.227, 5.755, 10.912], [4.109, 6.675, 7.229], [1.584, 4.051, 7.753], [9.861, 6.154, 13.5], [6.352, 3.866, 10.709], [0.77, 4.501, 10.762], [2.352, 7.379, 5.476], [8.678, 5.124, 7.37], [4.368, 3.114, 9.274], [8.585, 3.293, 9.411], [1.629, 8.667, 6.197], [9.264, 6.441, 12.026], [7.73, 5.865, 12.065], [1.529, 8.411, 9.429], [3.91, 10.017, 12.533], [1.655, 8.47, 7.823], [7.398, 9.168, 8.286], [3.473, 6.917, 11.05], [10.219, 6.772, 14.966], [4.241, 5.542, 10.647], [3.836, 0.393, 6.054], [2.869, 3.189, 7.285], [2.174, 7.047, 10.058], [0.127, 3.354, 7.588], [1.013, 3.097, 12.619], [7.943, 5.652, 6.006], [7.91, 9.407, 5.186], [10.441, 8.458, 9.638], [6.96, 10.434, 7.365], [4.391, 8.238, 10.715], [5.672, 6.67, 7.649], [6.789, 10.482, 5.745], [5.194, 10.15, 5.504], [10.459, 3.176, 11.344], [2.958, 7.126, 12.612], [5.534, 3.272, 6.411], [9.309, 9.101, 10.57], [0.074, 8.82, 5.709], [6.182, 8.06, 8.345], [6.534, 6.389, 6.318], [7.602, 4.289, 5.133], [2.514, 9.981, 5.802], [3.943, 3.288, 6.055], [4.421, 0.497, 10.182], [9.007, 8.393, 5.911], [2.239, 7.987, 13.797], [3.984, 0.674, 7.66], [2.973, 6.073, 6.223], [8.116, 2.613, 7.036], [3.692, 1.853, 5.3], [7.779, 1.866, 11.61], [1.537, 4.37, 9.36], [9.042, 3.619, 7.884], [3.614, 4.779, 5.401], [7.008, 1.477, 5.1], [9.042, 8.015, 11.743], [8.846, 6.849, 5.358], [1.893, 4.358, 11.991], [3.725, 7.768, 17.953], [8.65, 8.45, 7.51], [5.913, 5.393, 8.617], [4.788, 1.514, 8.978], [6.423, 1.695, 9.21], [7.328, 2.623, 10.24], [3.759, 9.746, 10.939], [5.163, 4.49, 9.792], [9.933, 10.44, 11.22], [1.571, 1.571, 12.692], [7.038, 2.917, 5.87], [7.948, 9.484, 9.769], [1.665, 5.462, 6.974], [2.236, 9.621, 10.3], [0.463, 5.982, 23.893], [3.226, 2.079, 17.778], [7.796, 4.241, 19.829], [8.103, 7.723, 21.885], [5.383, 0.728, 22.08], [0.646, 9.727, 16.58], [8.148, 2.471, 23.839], [6.112, 8.497, 14.246], [0.458, 2.482, 23.899], [2.704, 0.788, 19.751], [0.052, 9.417, 18.749], [0.81, 3.912, 15.904], [2.675, 7.562, 19.759], [0.456, 9.484, 23.9], [6.855, 4.222, 23.466], [2.812, 4.227, 19.812], [9.25, 9.615, 20.266], [4.118, 4.612, 18.104], [1.568, 9.301, 20.065], [9.032, 0.669, 18.081], [8.103, 4.22, 21.881], [8.147, 9.468, 23.845], [5.382, 4.227, 22.076], [1.605, 7.733, 23.471], [0.133, 0.73, 22.083], [0.029, 2.521, 18.71], [2.853, 7.739, 21.884], [1.47, 2.692, 20.076], [6.173, 0.492, 18.107], [8.103, 0.719, 21.887], [5.382, 7.731, 22.078], [9.224, 2.365, 20.247], [6.473, 1.028, 16.185], [0.13, 7.732, 22.084], [4.267, 2.478, 22.366], [6.854, 7.723, 23.469], [9.196, 7.686, 18.445], [7.214, 6.121, 15.004], [1.603, 0.732, 23.474], [8.152, 5.967, 23.84], [9.518, 2.477, 22.368], [6.834, 2.56, 19.59], [5.706, 2.476, 23.893], [2.899, 9.484, 23.844], [4.119, 9.524, 20.154], [10.266, 5.645, 16.172], [10.416, 5.962, 18.523], [9.602, 0.472, 16.013], [5.224, 9.197, 18.415], [1.261, 4.21, 17.96], [2.818, 3.869, 15.578], [7.721, 0.724, 19.69], [2.854, 4.23, 21.88], [2.904, 5.982, 23.835], [2.901, 2.486, 23.842], [9.52, 5.976, 22.367], [0.385, 3.486, 14.035], [0.11, 2.21, 16.559], [3.924, 5.981, 20.311], [9.516, 9.479, 22.371], [6.852, 0.722, 23.471], [3.935, 2.461, 20.259], [5.71, 5.976, 23.89], [4.271, 5.979, 22.362], [6.912, 6.103, 19.585], [0.132, 4.227, 22.082], [9.198, 4.248, 18.376], [6.822, 9.106, 19.705], [1.608, 4.23, 23.469], [4.266, 9.48, 22.369], [5.705, 9.476, 23.897], [2.853, 0.736, 21.887], [6.374, 0.745, 13.872], [0.971, 0.747, 18.722], [7.271, 3.507, 13.66], [1.252, 7.735, 18.043], [9.594, 0.605, 13.865], [7.3, 8.113, 15.648], [5.562, 2.919, 16.275], [1.322, 7.123, 14.842], [3.957, 3.362, 16.897], [1.442, 5.913, 19.85], [8.137, 1.916, 15.437], [4.886, 9.781, 14.111], [6.35, 8.05, 17.122], [4.783, 0.092, 15.707], [9.32, 5.976, 20.284], [3.226, 8.705, 14.912], [0.438, 0.136, 12.685], [2.463, 8.823, 16.856], [1.224, 9.086, 13.15], [9.191, 7.917, 15.344], [5.127, 5.323, 13.365], [7.811, 9.943, 15.97], [6.794, 5.216, 13.546], [7.924, 7.55, 19.868], [3.2, 10.128, 17.784], [7.822, 1.691, 13.479]]}, "structure_after_r2SCAN": {"cell_angstrom": [10.5, 10.5, 29.0], "elements": "O O Si O O Si O O O O Si Si O Si O O Si Si Si O Si O O O Si Si O O O O Si Si O O O O Si O O O O O Si O Si Si O Si O O O O Si O O O O O O O O Si O Si Si Si O O Si O O O O O Hf O O O O O O Hf Hf Hf Hf O Hf Hf O O O O O O O Hf O Hf O O O O O O Hf O Hf Hf O O Hf O Hf O O O O O Hf Hf Hf O O Hf O O O Hf O O O Hf Hf O O Hf O O O O Hf Hf O O O O O O O Ti O O Mo O O Ti O O O O Ti Ti O O O O Mo Ti O Ti", "tags": "10011100110111100111001010010100011010000001010000110001011001111111010121122121211112211111222221211221122211222122111111112222111221221211222211111111111111111111111111", "positions_angstrom": [[10.226, 5.71, 10.797], [4.109, 6.675, 7.229], [1.584, 4.051, 7.753], [9.914, 6.066, 13.36], [6.34, 3.82, 10.7], [0.783, 4.47, 10.709], [2.352, 7.379, 5.476], [8.678, 5.124, 7.37], [4.37, 3.096, 9.246], [8.557, 3.306, 9.392], [1.629, 8.667, 6.197], [9.267, 6.387, 11.921], [7.75, 5.787, 11.94], [1.504, 8.37, 9.413], [3.846, 9.974, 12.468], [1.655, 8.47, 7.823], [7.398, 9.168, 8.286], [3.483, 6.88, 10.976], [10.241, 6.642, 14.847], [4.235, 5.5, 10.598], [3.836, 0.393, 6.054], [2.869, 3.189, 7.285], [2.17, 7.011, 10.009], [0.127, 3.354, 7.588], [0.941, 2.992, 12.496], [7.943, 5.652, 6.006], [7.91, 9.407, 5.186], [10.415, 8.378, 9.595], [6.96, 10.434, 7.365], [4.378, 8.214, 10.64], [5.672, 6.67, 7.649], [6.789, 10.482, 5.745], [5.194, 10.15, 5.504], [10.503, 3.082, 11.141], [2.989, 7.013, 12.532], [5.534, 3.272, 6.411], [9.308, 9.06, 10.528], [0.074, 8.82, 5.709], [6.182, 8.06, 8.345], [6.534, 6.389, 6.318], [7.602, 4.289, 5.133], [2.514, 9.981, 5.802], [3.943, 3.288, 6.055], [4.402, 0.476, 10.156], [9.007, 8.393, 5.911], [2.251, 7.865, 13.695], [3.984, 0.674, 7.66], [2.973, 6.073, 6.223], [8.116, 2.613, 7.036], [3.692, 1.853, 5.3], [7.821, 1.793, 11.524], [1.611, 4.374, 9.342], [9.042, 3.619, 7.884], [3.614, 4.779, 5.401], [7.008, 1.477, 5.1], [9.033, 7.973, 11.695], [8.846, 6.849, 5.358], [1.82, 4.315, 12.002], [3.708, 7.48, 17.706], [8.65, 8.45, 7.51], [5.913, 5.393, 8.617], [4.783, 1.5, 8.969], [6.414, 1.673, 9.179], [7.328, 2.589, 10.211], [3.734, 9.713, 10.88], [5.172, 4.46, 9.768], [9.979, 10.402, 11.11], [1.581, 1.502, 12.588], [7.038, 2.917, 5.87], [7.94, 9.478, 9.764], [1.665, 5.462, 6.974], [2.202, 9.591, 10.27], [0.425, 5.647, 23.637], [3.188, 1.814, 17.463], [7.792, 3.916, 19.56], [8.065, 7.388, 21.629], [5.345, 0.393, 21.824], [0.662, 9.448, 16.401], [8.11, 2.136, 23.583], [6.112, 8.314, 14.019], [0.42, 2.147, 23.642], [2.683, 0.476, 19.512], [0.043, 9.089, 18.541], [0.696, 3.644, 15.699], [2.659, 7.229, 19.517], [0.418, 9.15, 23.644], [6.818, 3.888, 23.21], [2.809, 3.909, 19.544], [9.216, 9.308, 20.018], [4.018, 4.358, 17.779], [1.542, 8.962, 19.842], [9.011, 0.362, 17.848], [8.065, 3.885, 21.625], [8.11, 9.133, 23.589], [5.344, 3.893, 21.82], [1.567, 7.398, 23.215], [0.095, 0.395, 21.826], [0.019, 2.201, 18.475], [2.815, 7.404, 21.628], [1.462, 2.384, 19.818], [6.162, 0.189, 17.909], [8.065, 0.384, 21.63], [5.344, 7.396, 21.822], [9.199, 2.047, 19.994], [6.461, 0.869, 16.044], [0.093, 7.397, 21.828], [4.229, 2.143, 22.11], [6.816, 7.388, 23.213], [9.168, 7.37, 18.214], [7.304, 5.957, 14.839], [1.565, 0.398, 23.218], [8.114, 5.632, 23.584], [9.481, 2.142, 22.112], [6.829, 2.25, 19.294], [5.668, 2.141, 23.637], [2.861, 9.149, 23.588], [4.096, 9.19, 19.92], [10.254, 5.455, 15.982], [10.401, 5.657, 18.292], [9.606, 0.149, 15.838], [5.202, 8.904, 18.199], [1.23, 3.911, 17.709], [2.662, 3.585, 15.255], [7.708, 0.407, 19.464], [2.816, 3.896, 21.624], [2.866, 5.648, 23.579], [2.863, 2.151, 23.586], [9.483, 5.642, 22.111], [0.128, 3.289, 13.841], [0.125, 1.882, 16.329], [3.911, 5.652, 20.045], [9.479, 9.144, 22.115], [6.814, 0.388, 23.215], [3.924, 2.131, 19.981], [5.672, 5.641, 23.634], [4.233, 5.644, 22.106], [6.888, 5.762, 19.3], [0.095, 3.892, 21.826], [9.189, 3.923, 18.095], [6.795, 8.768, 19.468], [1.57, 3.895, 23.213], [4.228, 9.145, 22.113], [5.668, 9.141, 23.641], [2.816, 0.402, 21.631], [6.412, 0.574, 13.701], [0.946, 0.422, 18.52], [7.304, 3.364, 13.578], [1.231, 7.414, 17.822], [9.628, 0.413, 13.722], [7.293, 7.934, 15.428], [5.474, 2.709, 15.952], [1.347, 7.008, 14.756], [3.849, 3.116, 16.567], [1.427, 5.582, 19.61], [8.157, 1.725, 15.305], [4.946, 9.662, 13.949], [6.332, 7.798, 16.874], [4.792, -0.069, 15.541], [9.287, 5.638, 20.027], [3.265, 8.557, 14.775], [0.502, 0.028, 12.567], [2.455, 8.54, 16.651], [1.226, 8.941, 13.035], [9.234, 7.817, 15.198], [5.156, 5.162, 13.249], [7.75, 9.756, 15.744], [6.826, 5.058, 13.396], [7.888, 7.207, 19.619], [3.212, 9.853, 17.57], [7.874, 1.536, 13.398]]}, "run_times": ["melt and quench of 2 cells with the learned potential PET-MAD, 64 runs (170 atoms): 2,052 to 5,872 s each on 4 vCPUs (AMD EPYC, Intel Xeon).", "r²SCAN relaxation, 127 runs (170 atoms): 117 to 719 s each on 16 vCPUs (AMD EPYC, Intel Xeon).", "HSE06 single point, 4 runs (170 atoms): 478 to 1,026 s each on 16 vCPUs (AMD EPYC, Intel Xeon)."]}